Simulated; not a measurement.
{"formula": "Cs2Tl2IrO4", "space_group": "C2/m", "property": "effective masses", "method": {"name": "r²SCAN+rVV10 without spin–orbit coupling or phonons, as the bare bands' conductivity masses, averaged over each edge's carriers at 300 K", "program": "The DFT code and BoltzTraP2 26.3.1"}, "notes": ["A carrier's mass is the harmonic mean over directions.", "The distance to the next band is the least at one k-point, among the states within 0.1 eV of the edge.", "Spin–orbit coupling on its heavy atoms can change the masses markedly.", "The moments are held in their order, which a real crystal may have lost at 300 K. Another order, even of nearly the same energy, can halve or double a heavy mass.", "The remaining notes are on the crystal's structure and ground state.", "Without a U, the gap in r²SCAN+rVV10 of a compound with moments on an open d shell can be several times too narrow.", "With spin–orbit coupling a gap in r²SCAN+rVV10 is usually too narrow, so it needn't be nearer the real one than the gap without.", "The magnetic orders were compared without spin–orbit coupling, which is strong on Ir, and can change which is lowest.", "r²SCAN+rVV10 can choose the wrong magnetic order, or give one to a crystal that really has none."], "caution": "Some of these results are doubtful; see the notes after them.", "structure": {"cell": {"a": 10.739, "b": 6.369, "c": 6.698, "beta": 118.22}, "sites": [["Cs", "4i", 0.3853, 0, 0.161], ["Tl", "4i", 0.1723, 0, 0.5523], ["Ir", "2a", 0, 0, 0], ["O", "8j", 0.1151, 0.2088, 0.2119]], "relaxed_in": "r²SCAN+rVV10", "starting_structure": "a calculated one, made by putting other elements into a structure from the Materials Project or the Crystallography Open Database and relaxing it with the learned potential PET-OMat"}, "values": {"electron_mass_mₑ": 10, "electron_masses_by_direction_mₑ": {"along b": 7.5, "at 10° from the normal to the ab plane": 8.7, "at 10° from a": 22}, "electron_density_of_states_mass_mₑ": 8.5, "effective_density_of_conduction_states_at_300_K_per_cm3": 6.3e+20, "distance_to_the_next_conduction_band_of_its_spin_eV": 0.0, "hole_mass_mₑ": 1.9, "hole_masses_by_direction_mₑ": {"at 7° from c": 0.95, "at 7° from the normal to the bc plane": 3.3, "along b": 4.4}, "hole_density_of_states_mass_mₑ": 2.4, "effective_density_of_valence_states_at_300_K_per_cm3": 9.6e+19, "distance_to_the_next_valence_band_of_its_spin_eV": 0.42}, "ground_state": {"method": "r²SCAN+rVV10", "program": "dft", "energy_above_hull_meV_per_atom": 51, "magnetic_order": "antiferromagnetic"}, "notes_on_the_results": {"notes": ["The gap of these bands, 0.90 eV, is well under HSE06's, 1.90, so their edges may be other states than the real ones, or have other shapes.", "The magnetic cell is twice as large as the crystal's primitive cell. That folds the bands, so the next band can be the same one, brought from another wavevector."], "on_the_method": {"known_error": "We have no test on magnets or on bands as narrow as its electrons', whose masses depend strongly on the functional, and whose real carriers often hop as small polarons."}}, "run_times": {"this_property": ["r²SCAN+rVV10 single point with band energies, 5 runs (18 atoms, 96 k-points, spin-polarised): from 24 s (bands at 259 k-points) to 1.8 min (bands at 320 k-points) on 16 vCPUs, summing to 4.9 min.", "BoltzTraP2, band interpolation and Boltzmann transport (18 atoms, 10 bands, 546 irreducible k-points): 7 s on 4 vCPUs (AMD EPYC).", "Together these used 79 vCPU-minutes."]}}